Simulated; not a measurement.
{"fragment": "CO", "formula": "CO", "covered_by": "O*, 16 in the cell, or 10.9 a nm²", "face": "θ-CuAl₂(001)", "about": "Part of a network of reactions for the thermal atomic layer deposition of CuAl2 on itself. The slab was cut from the crystal at rev-vdW-DF2's lattice (a = 6.044, c = 4.870 Å), and is 7.1 Å thick, with its lowest 55% of atoms held and Al outermost. In rev-vdW-DF2 it had the lowest surface energy of 29 endings of 9 low-index faces that aren't polar, each in its smallest cell, at chemical potentials midway between those of the film's equilibria with its two neighbouring solids. In rev-vdW-DF2's tests of this slab with Cl, CO and an adatom, a finer k-mesh than the energies' moved an energy of adsorption by up to 0.07 eV (5.8%), a wider cell (where the site was the same) by 0.02 eV (1.8%), and more held layers by 0.10 eV (8.0%), where the percentages are of those energies' mean size. The film is taken to be this form of the crystal, though it may grow in another, or be amorphous.", "method": "Plane-wave PAW DFT in our DFT code. rev-vdW-DF2 made the structures and vibrations, from starts that learned potentials proposed, and r²SCAN+rVV10, optB88-vdW and RPBE are single points on those structures. optB88-vdW is close kin to rev-vdW-DF2, so their agreement shows little. RPBE has no dispersion, so it binds large fragments too weakly, to the slab and to each other. A star marks what is adsorbed. Energies are electronic, with no zero-point energy unless they say so. PET-MAD ran with D3 dispersion. The slab is Al64Cu24, with its lowest 48 atoms held, in a cell of 1.46 nm² by 22.5 Å, with a dipole correction. Its k-mesh is 3×3 for structures and 3×3 for energies, which are extrapolated from a Gaussian smearing of 0.2 eV. Each energy had a search for lower electronic states. rev-vdW-DF2's also tested for a magnet, and the other methods have spin only where it found one. In a bond or a structure the slab's atoms are marked (s) and the layer's (l), and z is from the slab's highest atom under the layer alone. Atoms count as bonded within 1.22 times the sum of their covalent radii plus 0.1 Å, and hollows of different stacking aren't told apart. Wavenumbers are with the slab held still, so by the reduced mass the stretch of a bond to one of its atoms is too low, by up to about half where that atom is much the lighter. The layer is held still too, so the stretch of a heavy atom's bond to one of its light atoms can be several times too low. The layer's copies are spectators, and whatever the equation names is added to them. Every structure has that same count, which stay whole on the slab but are arranged anew, and its energy is taken against the layer alone, as its own search arranged it, which needn't be the lowest way. What is added can squeeze the spectators into the rest of a small cell, which can cost more than on a wide face at this coverage. Only a metal atom that is added, bare or in a complex, may bond to spectators, and not if one of its ligands is their like. Any other bond to one counts as another species, and so as another step. Whether such a layer would form, or last at a process's temperature, isn't tested here.", "the_layer_alone_in_rev-vdW-DF2": {"copies_by_their_bonds": {"O to 3 Al": 11, "O to 2 Al": 4, "O to 2 Al and 1 Cu": 1}, "it_rebuilds_the_face": "It moves atoms of the slab by up to about 1.8 Å."}, "known_errors": ["Against 9 binding energies of H, O and small molecules on Ru, Rh and Ir, derived from measurements, the mean absolute error was 0.33 eV (29% of the mean size) in rev-vdW-DF2, 0.49 (43%) in r²SCAN+rVV10, 0.33 (29%) in optB88-vdW and 0.29 (25%) in RPBE. In rev-vdW-DF2, all of them were too strong. RPBE's error is mostly that of NH₃ and two alkanes, which it binds too weakly or not at all. In rev-vdW-DF2, 7 differences between them of over 0.2 eV (0.61 on average) were 25% off, and 100% had the right sign. So rev-vdW-DF2 missed our pass mark (0.2 eV and 25%, with differences under 50% off and 85% right in sign). Trends between faces are barely tested. No measured case had a halogen, a precursor or a large ligand, or was on Mo or a compound.", "That check is of clean faces. Among spectators only two values were checked, water's binding among O on Ru and CO's barrier to burning among O on Rh (with 0.44 of a layer, against the measured 0.5), and the mean absolute error was 0.18 eV (20% of the mean size) in rev-vdW-DF2, 0.33 (37%) in r²SCAN+rVV10, 0.18 (21%) in optB88-vdW and 0.27 (30%) in RPBE. These are too few for a pass.", "A lower arrangement may exist. A fragment that is no step's reactant has seldom had such a start.", "Of 161 random states and tops on covered faces, a search twice as long from another seed found one lower by over 0.1 eV for 29 (18%), by 1.12 eV at most, and only a higher one for 25. It found one for 1 of the 2 that had none.", "In 14 random cases with no spin in the narrower cells, VASP's r²SCAN+rVV10 gave the saddles' heights over their two ends within 0.008 eV of this program's on average (1.0% of their mean size), and 0.04 eV at worst."], "search": "The learned potential PET-MAD relaxed 56 starts, and then 48 changes to the lowest. Some were set aside, as a spectator rose out of contact with the slab (1 start). Another learned potential relaxed the lowest again. DFT relaxed 5 of the proposed structures.", "reaction": "CO(g) → CO*", "its_energy_eV": {"covered": {"rev-vdW-DF2": -1.14, "r²SCAN+rVV10": -1.5, "optB88-vdW": -1.25, "RPBE": -0.18, "range": "1.32 eV, 130% of their mean size (0.36 eV without RPBE)", "signs": "agree"}, "clean": {"rev-vdW-DF2": -0.82, "r²SCAN+rVV10": -0.8, "optB88-vdW": -0.87, "RPBE": -0.22}}, "rise_from_the_clean_face_eV": {"rev-vdW-DF2": -0.32, "r²SCAN+rVV10": -0.7, "optB88-vdW": -0.38, "RPBE": 0.04, "range": "0.74 eV, 206% of their mean size (0.38 eV without RPBE)", "signs": "differ, but only by RPBE's"}, "in_rev-vdW-DF2": {"bonded": "C to 2 Al and 1 Cu; O to 1 Al", "bonded_on_the_clean_face": "C to 3 Al and 1 Cu; O to 2 Al", "bonds_to_the_slab_Å": {"C1–Al(s)": [1.97, 2.02], "C1–Cu(s)": [2.18], "O2–Al(s)": [1.78]}, "own_bonds_Å": {"C1–O2": 1.38}, "bader_charge_e": -2.26, "bader_charges_e": {"C1": -0.97, "O2": -1.29}, "work_function_eV": {"the_layer_alone": 4.5, "with_it": 4.41}, "to_the_nearest_spectators_Å": ["O2–O(l) 2.76", "C1–O(l) 3.08", "O2–O(l) 3.30"], "structure_Å": "C1 0.00 0.00 -0.48; O2 -1.17 -0.15 0.23; Cu(s) -0.33 1.15 -2.31; Al(s) 0.95 -1.76 -0.77; Al(s) 1.40 1.38 -0.31; Al(s) -2.72 -0.10 -0.65; O(l) -3.05 1.71 -0.58; O(l) -0.31 -3.06 -0.30; O(l) -4.47 -0.22 0.04"}, "doubts": ["Some of these results are doubtful; see the notes after them."], "notes_on_the_results": {"doubts": ["CO*, with the layer, moves an atom of the slab by about 2.19 Å, so it doesn't simply lie on the face as that was cut.", "In rev-vdW-DF2 1 of 5 starts of CO* didn't stay as they were. The lowest of those became C* + O*, 1.14 eV below the given state, which may be short-lived."]}, "run_times": ["a search for a fragment's layers with the learned potential PET-MAD (120 atoms): 2,505 s on 16 vCPUs (AMD EPYC).", "anneals by molecular dynamics, and relaxations with a learned potential, and not DFT (104 atoms): 102 s on one shared H100.", "relaxations with a learned potential, and not DFT, 2 runs (104 to 106 atoms): 1 s each on one shared H100.", "rev-vdW-DF2 relaxation of a slab in our DFT code, 10 runs (104 to 106 atoms): 111 to 610 s each on 16 vCPUs (AMD EPYC, Intel Xeon).", "rev-vdW-DF2 single point on a slab in our DFT code, with a search for lower electronic states, 3 runs (104 to 106 atoms): 130 to 1,063 s each on 16 vCPUs (AMD EPYC, Intel Xeon).", "a search for a fragment's poses with the learned potential PET-MAD (90 atoms): 152 s on 16 vCPUs (AMD EPYC).", "a search for a fragment's poses among spectators with the learned potential PET-MAD (106 atoms): 384 s on 16 vCPUs (AMD EPYC).", "r²SCAN+rVV10 single point on a slab in our DFT code, with a search for lower electronic states, 2 runs (104 to 106 atoms): 146 to 176 s each on 16 vCPUs (AMD EPYC).", "optB88-vdW single point on a slab in our DFT code, with a search for lower electronic states, 2 runs (104 to 106 atoms): 37 to 152 s each on 16 vCPUs (AMD EPYC, Intel Xeon).", "RPBE single point on a slab in our DFT code, with a search for lower electronic states, 2 runs (104 to 106 atoms): 32 to 48 s each on 16 vCPUs (AMD EPYC).", "rev-vdW-DF2 force constants of an adsorbate by finite differences in our DFT code (106 atoms): 918 s on 16 vCPUs (Intel Xeon)."]}